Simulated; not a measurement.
{"formula": "Sr3AsN", "space_group": "C2/m", "property": "band gap", "method": {"name": "HSE06, without phonons or spin–orbit coupling, but for the values that name the coupling", "program": "dft", "known_error": "In our tests on 27 semiconductors to which it gave under 1 eV, HSE06 missed the measured gap by 0.2 eV on average."}, "caution": "The crystal's structure or ground state is in some doubt; see the notes after the results.", "values": {"band_gap_eV": 0.94, "gap_type": "direct", "valence_top_at": "Γ", "conduction_bottom_at": "Γ", "least_direct_gap_eV": 0.94, "band_gap_with_spin_orbit_eV": 0.94}, "structure": {"cell": {"a": 12.061, "b": 6.931, "c": 6.308, "beta": 97.14}, "sites": [["Sr", "4i", 0.1613, 0, 0.307], ["Sr", "8j", 0.0802, 0.2403, 0.7799], ["As", "4i", 0.3341, 0, 0.7576], ["N", "2a", 0, 0, 0], ["N", "2c", 0, 0, 0.5]], "relaxed_in": "r²SCAN+rVV10", "starting_structure": "a calculated one from the Alexandria database"}, "ground_state": {"method": "r²SCAN+rVV10", "program": "dft", "energy_above_hull_meV_per_atom": 55, "band_gap_eV": 0.67, "magnetic_order": "none"}, "notes_on_the_results": {"notes": ["Spin–orbit coupling doesn't change the gap in r²SCAN on this structure, and so is taken not to change HSE06's.", "The remaining notes are on the crystal's structure and ground state.", "The crystal's relaxation began in space group P-1 with 10 atoms in the primitive cell, and ended within 0.03 Å of the higher symmetry of space group C2/m.", "The crystal lies 55 meV per atom above another structure of this formula, one built by analogy with a form of Ca₃AsN, in space group Pnma."]}, "run_times": {"this_property": ["HSE06 single point (10 atoms, 64 k-points): 26 s on 16 vCPUs (Intel Xeon).", "r²SCAN single point (10 atoms, 48 k-points): 14 s on 4 vCPUs (Intel Xeon).", "r²SCAN single point (10 atoms, 150 k-points): 5 s on 16 vCPUs (AMD EPYC).", "r²SCAN single point with band energies, 2 runs (10 atoms, 120 k-points): 14 s (bands at 7 k-points) and 21 s (bands at 258 k-points) on 16 vCPUs (Intel Xeon).", "r²SCAN+SOC single point with band energies (10 atoms, 64 k-points, with a search for the band edges over many further k-points): 20 s on 16 vCPUs (Intel Xeon).", "Together these used 24 vCPU-minutes.", "Of these, the runs added for a study of the band edges with spin–orbit coupling (methods run: r²SCAN, r²SCAN+SOC) used 17 vCPU-minutes.", "A calculation may also rest on runs that weren't added for it."]}}